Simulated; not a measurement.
{"formula": "Y5ZrIr6", "space_group": "Cmmm", "property": "Mössbauer parameters", "of": {"nucleus": "193Ir"}, "method": {"name": "r²SCAN", "program": "dft", "known_error": "These runs use's own PAW data, which differ from the ground state's."}, "notes": ["Spin–orbit coupling is left out, which can move the gradients at and beside Ir. In our tests it moved some heavy elements' by next to nothing, and Bi's in Bi₂Se₃ by over half.", "Where the asymmetry is near 1, the signs and Vzz's axis say little."], "caution": "Some of these results are doubtful; see the notes after them.", "values": {"sites": {"Ir1": {"isomer_shift_mm_per_s": 1.24, "quadrupole_splitting_mm_per_s": 0.75, "Vzz_1e21_V_per_m2": 4.22, "asymmetry": 0.99}, "Ir2": {"isomer_shift_mm_per_s": 1.44, "quadrupole_splitting_mm_per_s": 0.8, "Vzz_1e21_V_per_m2": 5.03, "asymmetry": 0.46, "Vzz_axis": "at 67° to its shortest bond (to Zr)"}}, "mean_isomer_shift_mm_per_s": 1.37}, "structure": {"cell": {"a": 4.721, "b": 14.188, "c": 7.016}, "sites": [["Y", "2a", 0, 0, 0], ["Y", "4i", 0, 0.3338, 0], ["Y", "4j", 0, 0.332, 0.5], ["Zr", "2d", 0, 0, 0.5], ["Ir", "4l", 0, 0.5, 0.2672], ["Ir", "8n", 0, 0.1607, 0.2564]], "relaxed_in": "r²SCAN", "starting_structure": "a calculated one from the Alexandria database"}, "ground_state": {"method": "r²SCAN", "program": "dft", "energy_above_hull_meV_per_atom": 25, "magnetic_order": "none", "kind_of_order_is_decided_in_this_method": false}, "notes_on_the_results": {"notes": ["The parameters are for atoms at rest. Velocities are for the γ ray of 73 keV. The splitting has the sign of eQVzz, for the ground level's tabulated quadrupole moment Q of +751 mb (Stone, IAEA, INDC(NDS)-0833, 2021). A site's number counts its element's sites in the structure's order.", "At Ir1 the asymmetry is so near 1 that the quadrupole splitting and Vzz have no sign.", "At Ir2, a coarser mesh of k-points changes the quadrupole splitting by 0.15 mm/s.", "By Löwdin's projections in the DFT code, Ir1's d orbitals hold 8.11 electrons, and dxy + dx²−y² − (dxz + dyz)/2 − dz² is −0.06, with z along the axis of Vzz; Ir2's d orbitals hold 8.13 electrons, and dxy + dx²−y² − (dxz + dyz)/2 − dz² is −0.07, with z along the axis of Vzz. These counts move charge from anions to cations, so they compare only between sites with like neighbours, and to about 0.03 electron. A positive imbalance makes Vzz more positive, but uneven p orbitals, which aren't counted, often outweigh it.", "The isomer shift is against Ir metal, from the density at the nucleus by a straight line that is fitted to the measured shifts of 7 sites. So few sites make the known error itself unsure, and five of them are complex ions, which we calculated in salts of our own choice."]}, "run_times": {"this_property": ["r²SCAN single point with electric field gradients (12 atoms, 900 k-points): 2.1 min on 4 vCPUs (Intel Xeon).", "r²SCAN single point with electric field gradients on a coarser k-mesh as a check (12 atoms, 384 k-points): 39 s on 4 vCPUs (Intel Xeon).", "r²SCAN single point (12 atoms, 384 k-points): 15 s on 16 vCPUs (AMD EPYC).", "Together these used 15 vCPU-minutes."]}}